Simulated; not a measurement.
{"formula": "RbAgTcCl6", "space_group": "P-31c", "property": "orbital make-up of the electronic states", "method": {"name": "r²SCAN+rVV10, with Löwdin's projections of the states", "program": "our DFT code", "known_error": "In our tests on 61 crystals, our DFT code and VASP agreed within 0.05 eV on a centre and 1 point on a share nine times in ten, but another choice of orbitals often changes a share by 10 to 60% of itself, and typically moves a centre by 0.1 eV, or by 0.3 for an early metal's d and 0.7 for a metal's p."}, "notes": ["Our DFT code projects the states on free atoms' orbitals, made orthogonal by Löwdin's method, and our own script averages over energy, so counts and shares are approximate.", "A shell's centre is the mean energy of the middle 80% of its filled states, over all its element's atoms, and its marks are the means around their 10% and 90% points. Its count includes its share of the bonds, so a formally empty shell has one too.", "Energies are from the valence-band top, and states are counted down to −12 eV, or −17 for Rb 4p and Cl 3p. A shell may have gaps between its marks, so its centre is a mean and needn't be a level. Weight in a distant band can pull a mark far out, and the centre too.", "The shares of the highest filled and the lowest empty state are means over any states that are degenerate with them. Those within 0.3 eV can differ, since a flatter band nearby can outweigh that state.", "The rest of the states lies in shells that aren't named, such as most elements' outer s, or in no orbital, as between the atoms. Most metals' empty p shells aren't projected on, so their neighbours' counts and shares take in part of that weight.", "These states are calculated without spin–orbit coupling, which would split Rb 4p.", "The remaining notes are on the crystal's structure and ground state.", "Without a U, the gap in r²SCAN+rVV10 of a compound with moments on an open d shell can be several times too narrow.", "r²SCAN+rVV10 can choose the wrong magnetic order, or give one to a crystal that really has none."], "structure": {"cell": {"a": 6.756, "c": 13.534}, "sites": [["Rb", "2b", 0, 0, 0], ["Ag", "2c", "1/3", "2/3", 0.25], ["Tc", "2d", "2/3", "1/3", 0.25], ["Cl", "12i", 0.0408, 0.3904, 0.6485]], "relaxed_in": "r²SCAN+rVV10", "starting_structure": "a calculated one from the Alexandria database"}, "values": {"filled_shells": {"Rb 4p": {"electrons_per_atom": 6.0, "centre_eV": -9.57, "lower_mark_eV": -9.6, "upper_mark_eV": -9.5}, "Ag 4d": {"electrons_per_atom": 9.9, "centre_eV": -1.44, "lower_mark_eV": -3.1, "upper_mark_eV": -0.1}, "Tc 4d": {"electrons_per_atom": 5.1, "centre_eV": -3.31, "lower_mark_eV": -4.7, "upper_mark_eV": -0.7}, "Cl 3p": {"electrons_per_atom": 5.5, "centre_eV": -2.68, "lower_mark_eV": -4.5, "upper_mark_eV": -0.9}}, "shares_within_0.3_eV_of_the_valence_band_top_percent": {"Ag 4d": 49, "Cl 3p": 46, "Tc 4d": 4, "the rest": 2}, "shares_within_0.3_eV_of_the_conduction_band_bottom_percent": {"Tc 4d": 77, "Cl 3p": 19, "Ag 4d": 1, "the rest": 4}, "shares_of_the_highest_filled_state_percent": {"Cl 3p": 48, "Ag 4d": 45, "Tc 4d": 6, "the rest": 1}, "shares_of_the_lowest_empty_state_percent": {"Tc 4d": 78, "Cl 3p": 16, "Ag 4d": 1, "the rest": 5}}, "ground_state": {"method": "r²SCAN+rVV10", "program": "our DFT code", "energy_above_hull_meV_per_atom": 69, "magnetic_order": "antiferromagnetic"}, "notes_on_the_results": {"notes": ["The highest energy at which Rb 4p holds most of the states is −9.52 eV, and the next band begins 4.70 eV above that."]}, "run_times": {"this_property": ["Our DFT code, r²SCAN+rVV10 single point with density of states (36 atoms, 36 k-points, 160-point k-mesh for the density of states, spin-polarised): 3.9 min on 16 vCPUs (Intel Xeon)."]}}